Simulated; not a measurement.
{"formula": "AlF3", "space_group": "R-3c", "property": "a dopant's or impurity's charge states, levels and formation energy", "of": {"defect": "interstitial Zn"}, "series": ["Guests between the atoms in AlF3 (R-3c)", "Zn between the atoms in different crystals"], "results": {"r²SCAN": {"method": {"name": "r²SCAN supercell at one k-point, searched from several starting structures in PBEsol, corrected for its size, and set against HSE06's band edges, with the energies of the states that are stable or nearly so from a larger supercell of 152 atoms", "program": "VASP 6.6.1 for the supercells and the alignment of the band edges, and our DFT code for the host's permittivities, gap in HSE06 and competing phases, with our own scripts for the search, the relaxations and the size correction", "known_error": "As it's run here, against 10 measured levels of interstitials (all in Si or Ge), this method was 0.08 eV off on average, or 7% of the gap (18% at worst), where guessing mid-gap is 27% off. Any that it didn't find in the gap (2) count as at its edge. That passed our mark. The tests of the method as it's run here weren't blind: the calculation, and our rules for which values count, were refined after results on those cases had been seen, though nothing was fitted to them. Formation energies were checked only for 8 interstitial 3d metals in Si, and were 0.43 eV (16%) from measured ones on average, and mostly too low.", "formation_energies": "They are VASP's, all lowered by 0.15 eV, which is our DFT code's difference from it on single points at a charge of +2, each with its own elements. That is because VASP's PAW files here are lighter. At a charge of 0 the shifted energy still lies about 0.15 eV below our DFT code's."}, "values": {"host_band_gap_in_HSE06_eV": 10.52, "stable_charges": [2, 1, 0], "further_charges_may_be_stable": true, "transition_levels": [{"charges": "+2/+1", "above_valence_band_eV": 6.38, "below_conduction_band_eV": 4.13}, {"charges": "+1/0", "above_valence_band_eV": 7.29, "below_conduction_band_eV": 3.22}], "formation_energy_with_fermi_level_at_valence_band_top_eV": {"+2": -8.68, "+1": -2.29, "0": 5.0}, "formation_energy_with_fermi_level_in_mid_gap_eV": 1.84, "growth_for_these_energies": {"favours_the_defect": "most", "chemical_potentials_from_elements_at_0_K_eV": {"Zn": 0.0}, "in_equilibrium_with": ["elemental Zn"]}, "unpaired_electrons": {"+2": 0, "+1": 1, "0": 0}, "capture_of_a_carrier": {"charge_before": 1, "captures": "hole", "zero_phonon_line_eV": 6.38, "relaxation_energy_eV": 2.0, "mean_phonon_energy_meV": 59, "huang_rhys_factor": 34.1, "classical_barrier_to_nonradiative_capture_eV": 2.4, "emission_peak_if_radiative_eV": 4.38, "emission_width_at_300_K_eV": 0.89}}, "bader_charges": {"method": "Bader's partition of r²SCAN's density in our DFT code, on VASP's structures and spins, in units of e. They are usually much smaller than formal charges.", "by_the_cell's_charge": {"+2": {"guest": 1.55, "nearest_neighbours": [{"element": "F", "count": 6, "mean_charge": -0.86, "in_the_perfect_crystal": -0.89}]}, "+1": {"guest": 0.92, "nearest_neighbours": [{"element": "F", "count": 9, "mean_charge": -0.89, "in_the_perfect_crystal": -0.89}]}, "0": {"guest": 0.26, "nearest_neighbours": [{"element": "F", "count": 9, "mean_charge": -0.91, "in_the_perfect_crystal": -0.89}]}}}, "second_code": {"method": "Our DFT code repeated the stable states in r²SCAN as single points on VASP's structures and spins, with its own PAW files and its own energies of the elements. It then searched each for a lower electronic state, with the spin free and the atoms held. The structures, the band edges, any change in a larger supercell and any hydrogen-like estimate are taken from the first calculation, so those aren't checked.", "levels_above_valence_band": {"(+2/+1)": {"VASP_eV": 6.38, "dft_eV": 6.48, "difference_as_percent_of_the_gap": 0.9}, "(+1/0)": {"VASP_eV": 7.29, "dft_eV": 7.35, "difference_as_percent_of_the_gap": 0.5}}, "formation_energy_from_the_elements_in_mid_gap": {"VASP_eV": 1.99, "dft_eV": 1.84, "difference_as_percent": -7.5}, "search_by_charge": {"+2": "It found no state more than 0.05 eV lower.", "+1": "It found no state more than 0.05 eV lower.", "0": "It found no state more than 0.05 eV lower."}}, "g0w0": {"method": "Our DFT code ran G₀W₀ from r²SCAN, without spin–orbit coupling, on the host's own cell, with a k-mesh of 3×3×3, and on the defect's closed shells, with the supercell's 64 sites and one k-point. A closed shell's quasiparticle gives the level with the atoms held, and our own code corrects that for the cell's size, taking its charge as a point. VASP's energy of the relaxation that follows is added where an electron leaves, and subtracted where one arrives. A level that takes several electrons at once is the mean of its steps. These levels weren't converged in the cell's size or checked against measurements, and a d or f level can depend strongly on the functional from which G₀W₀ starts.", "host's_gap_eV": 13.68, "levels": {"(+2/+1)": {"r²SCAN's_level_as_percent_of_HSE06's_gap": 61, "G₀W₀'s_level_above_its_valence_band_eV": 8.44, "as_percent_of_its_gap": 62, "steps": [{"from_charge": 2, "to_charge": 1, "G₀W₀'s_level_with_the_atoms_held_eV": 10.43, "r²SCAN's_relaxation_energy_eV": 1.98, "change_in_a_larger_supercell_eV": -0.01}]}, "(+1/0)": {"r²SCAN's_level_as_percent_of_HSE06's_gap": 69, "G₀W₀'s_level_above_its_valence_band_eV": 9.35, "as_percent_of_its_gap": 68, "steps": [{"from_charge": 0, "to_charge": 1, "G₀W₀'s_level_with_the_atoms_held_eV": 7.77, "r²SCAN's_relaxation_energy_eV": 1.68, "change_in_a_larger_supercell_eV": -0.11}]}}}}, "HSE06": {"method": {"name": "HSE06 supercell at one k-point, with the atoms relaxed from where r²SCAN left them after a search in PBEsol, and corrected for its size, with r²SCAN's changes of energy in a larger supercell of 152 atoms", "program": "Our DFT code, after the semilocal runs in VASP 6.6.1, with our own scripts for the search, the relaxations and the size correction", "known_error": "As it's run here, against 9 measured levels of interstitials (all in Si or Ge), this method was 0.13 eV off on average, or 12% of the gap (28% at worst), where guessing mid-gap is 26% off. Any that it didn't find in the gap (2) count as at its edge. That missed our pass mark, since it lacked over a fifth of the levels. It gave no value for 1 more. The tests of the method as it's run here weren't blind: the calculation, and our rules for which values count, were refined after results on those cases had been seen, though nothing was fitted to them."}, "values": {"host_band_gap_eV": 10.54, "stable_charges": [2, 1, 0], "further_charges_may_be_stable": true, "transition_levels": [{"charges": "+2/+1", "above_valence_band_eV": 6.46, "below_conduction_band_eV": 4.09}, {"charges": "+1/0", "above_valence_band_eV": 7.33, "below_conduction_band_eV": 3.21}], "capture_of_a_carrier": {"charge_before": 1, "captures": "hole", "zero_phonon_line_eV": 6.46, "relaxation_energy_eV": 2.03, "mean_phonon_energy_meV": 57, "huang_rhys_factor": 35.4, "classical_barrier_to_nonradiative_capture_eV": 2.41, "emission_peak_if_radiative_eV": 4.42, "emission_width_at_300_K_eV": 0.9}}}, "DD-RSH-CAM": {"method": {"name": "DD-RSH-CAM supercell at one k-point, with the atoms relaxed from where r²SCAN left them after a search in PBEsol, and corrected for its size, with r²SCAN's changes of energy in a larger supercell of 152 atoms", "program": "Our DFT code, after the semilocal runs in VASP 6.6.1, with our own scripts for the search, the relaxations and the size correction", "known_error": "As it's run here, against 9 measured levels of interstitials (all in Si or Ge), this method was 0.23 eV off on average, or 20% of the gap (54% at worst), and mostly too high, where guessing mid-gap is 26% off. Any that it didn't find in the gap (2) count as at its edge. That missed our pass mark, since it lacked over a fifth of the levels. It gave no value for 1 more. The tests of the method as it's run here weren't blind: the calculation, and our rules for which values count, were refined after results on those cases had been seen, though nothing was fitted to them."}, "values": {"host_band_gap_eV": 15.53, "stable_charges": [2, 1, 0], "further_charges_may_be_stable": true, "transition_levels": [{"charges": "+2/+1", "above_valence_band_eV": 9.86, "below_conduction_band_eV": 5.67}, {"charges": "+1/0", "above_valence_band_eV": 10.9, "below_conduction_band_eV": 4.62}], "capture_of_a_carrier": {"charge_before": 1, "captures": "hole", "zero_phonon_line_eV": 9.86, "relaxation_energy_eV": 2.28, "mean_phonon_energy_meV": 58, "huang_rhys_factor": 39.2, "classical_barrier_to_nonradiative_capture_eV": 6.3, "emission_peak_if_radiative_eV": 7.58, "emission_width_at_300_K_eV": 0.95}}}}, "agreement": "The functionals r²SCAN, HSE06 and DD-RSH-CAM agree that this defect can turn positive (a donor level), and that it is stable at a charge of +2, +1 and 0. A level counts here however deep it is, and needn't dope the crystal. Further charges may be stable in each. Of the levels that can be compared, (+2/+1) differs most: r²SCAN, HSE06 and DD-RSH-CAM put it 61%, 61% and 63% of the way up their gaps, and differ by 2% of the gap. These results aren't independent: the hybrids start from r²SCAN's structures and spins, or from each other's, and try no other charge, and r²SCAN takes HSE06's band edges.", "formation_energy_from_the_elements_in_mid_gap": {"about": "The guest comes from its element at 0 K, and any atom that it replaces returns to its own, so no compound limits their chemical potentials. The Fermi level is in the middle of HSE06's gap, and each method has its own lowest charge there. The elements have r²SCAN's structures and magnetic orders in each method, but for weak moments and moves worth under 0.05 eV, and any change that r²SCAN found in a larger supercell is added in each. Unless it's noted otherwise, the r²SCAN and rev-vdW-DF2 values are VASP's, shifted by our DFT code's difference from it on single points in r²SCAN. The HSE06 value comes from the same code and supercells as its levels, with no dispersion forces. The rev-vdW-DF2 value comes from single points in VASP on r²SCAN's structures and spins, at each charge within 0.5 eV of the lowest in r²SCAN. HSE06's and rev-vdW-DF2's formation energies haven't been checked against measurements.", "r²SCAN": {"program": "VASP, shifted towards our DFT code", "charge": 2, "energy_eV": 1.84}, "HSE06": {"program": "our DFT code", "charge": 2, "energy_eV": 2.08, "by_charge_with_fermi_level_at_valence_band_top_eV": {"+2": -8.46, "+1": -2.0, "0": 5.33}}, "rev-vdW-DF2": {"program": "VASP, shifted towards our DFT code", "charge": 2, "energy_eV": 2.0}, "agreement": {"on_the_sign": "they agree", "spread_eV": 0.24, "spread_as_percent_of_the_mean_size": 12}}, "explaining_quantities": {"about": "These are for the first supercell, and the charges that came out stable, except those whose energy is only an estimate. Each functional relaxes from the last one's structure, and stops once it's predicted to gain under 8 meV more (16 in r²SCAN, after its first step), so distances may be a few hundredths of an Å off its own minimum, or still the last one's. One k-point can split bonds that should be equal, by as much as 6% for a soft centre in a narrow gap, and so a splitting of that size doesn't show a real distortion. A guest's move off its site may be false too. Orbitals are Kohn–Sham ones at the supercell's one k-point, which misses the band edges, and count from that functional's own valence-band top with no correction for the cell's charge, so they aren't transition levels. The nearest atoms needn't all be bonded.", "host_band_edges_on_r²SCAN's_structure_with_the_mean_potentials_aligned": {"r²SCAN": {"valence_band_top_eV": 0.0, "conduction_band_bottom_eV": 9.08}, "HSE06": {"valence_band_top_eV": -1.18, "conduction_band_bottom_eV": 9.34}}, "host_static_permittivity_in_r²SCAN_principal_values": [4.7, 4.7, 5.0], "r²SCAN": {"moments_and_shares": "within VASP's atomic spheres", "by_charge": {"+2": {"nearest_atoms_Å": {"F": [1.98, 1.98, 1.98, 2.27, 2.29, 2.3]}, "largest_move_of_a_host_atom_Å": 0.12, "the_cell's_moment_μB": 0, "highest_filled_orbital": {"eV": -0.25, "percent_on_the_guest": 0}, "lowest_empty_orbital": {"eV": 7.07, "percent_on_the_guest": 60}}, "+1": {"no_atom_moved_in_this_functional": true, "nearest_atoms_Å": {"F": [2.18, 2.19, 2.19, 2.51, 2.51, 2.52, 2.56, 2.56, 2.56]}, "largest_move_of_a_host_atom_Å": 0.17, "the_cell's_moment_μB": 1, "moment_on_the_guest_μB": 0.49, "highest_filled_orbital": {"eV": 5.84, "percent_on_the_guest": 64}, "lowest_empty_orbital": {"eV": 7.0, "percent_on_the_guest": 64}}, "0": {"nearest_atoms_Å": {"F": [2.34, 2.34, 2.34, 2.64, 2.65, 2.64, 2.65, 2.65, 2.65, 2.86, 2.87, 2.87]}, "largest_move_of_a_host_atom_Å": 0.33, "the_cell's_moment_μB": 0, "highest_filled_orbital": {"eV": 6.27, "percent_on_the_guest": 66}, "lowest_empty_orbital": {"eV": 9.82, "percent_on_the_guest": 9}}}}, "HSE06": {"moments_and_shares": "Hirshfeld's and Voronoi's, in our DFT code", "by_charge": {"+2": {"nearest_atoms_Å": {"F": [1.98, 1.98, 1.98, 2.28, 2.29, 2.29]}, "largest_move_of_a_host_atom_Å": 0.12, "the_cell's_moment_μB": 0, "highest_filled_orbital": {"eV": -0.25, "percent_on_the_guest": 0}, "lowest_empty_orbital": {"eV": 8.81, "percent_on_the_guest": 44}}, "+1": {"nearest_atoms_Å": {"F": [2.19, 2.19, 2.19, 2.52, 2.52, 2.52, 2.56, 2.56, 2.56]}, "largest_move_of_a_host_atom_Å": 0.16, "the_cell's_moment_μB": 1, "moment_on_the_guest_μB": 0.55, "highest_filled_orbital": {"eV": 6.6, "percent_on_the_guest": 53}, "lowest_empty_orbital": {"eV": 8.65, "percent_on_the_guest": 50}}, "0": {"nearest_atoms_Å": {"F": [2.35, 2.35, 2.36, 2.64, 2.65, 2.65, 2.65, 2.65, 2.65, 2.85, 2.85, 2.85]}, "largest_move_of_a_host_atom_Å": 0.33, "the_cell's_moment_μB": 0, "highest_filled_orbital": {"eV": 7.05, "percent_on_the_guest": 54}, "lowest_empty_orbital": {"eV": 11.28, "percent_on_the_guest": 5}}}}, "DD-RSH-CAM": {"moments_and_shares": "Hirshfeld's and Voronoi's, in our DFT code", "by_charge": {"+2": {"nearest_atoms_Å": {"F": [2.02, 2.02, 2.02, 2.24, 2.25, 2.26]}, "largest_move_of_a_host_atom_Å": 0.16, "the_cell's_moment_μB": 0, "highest_filled_orbital": {"eV": -0.29, "percent_on_the_guest": 0}, "lowest_empty_orbital": {"eV": 13.75, "percent_on_the_guest": 46}}, "+1": {"nearest_atoms_Å": {"F": [2.27, 2.27, 2.27, 2.5, 2.5, 2.5, 2.54, 2.54, 2.54, 2.68, 2.69, 2.69]}, "largest_move_of_a_host_atom_Å": 0.11, "the_cell's_moment_μB": 1, "moment_on_the_guest_μB": 0.58, "highest_filled_orbital": {"eV": 8.39, "percent_on_the_guest": 57}, "lowest_empty_orbital": {"eV": 13.62, "percent_on_the_guest": 51}}, "0": {"nearest_atoms_Å": {"F": [2.43, 2.43, 2.43, 2.63, 2.63, 2.63, 2.63, 2.63, 2.63, 2.73, 2.73, 2.73]}, "largest_move_of_a_host_atom_Å": 0.27, "the_cell's_moment_μB": 0, "highest_filled_orbital": {"eV": 9.18, "percent_on_the_guest": 57}, "lowest_empty_orbital": {"eV": 16.25, "percent_on_the_guest": 5}}}}}, "structure": {"host": {"relaxed_in": "r²SCAN", "relaxed_by": "our DFT code", "cell": {"a": 4.884, "c": 12.484}, "sites": [["Al", "6b", 0, 0, 0], ["F", "18e", 0.4135, 0, 0.25]], "starting_structure": "a measured one from the Crystallography Open Database"}, "defect_in_r²SCAN": {"supercell_vectors_Å": [[-4.884, -8.459, 0.0], [-9.768, 0.0, 0.0], [-4.884, -2.82, -8.323]], "the_16_nearest_atoms_from_the_guest_by_charge_Å": {"+2": [["F", -1.97, 0.0, 0.18], ["F", 0.98, 1.71, 0.19], ["F", 0.99, -1.71, 0.19], ["F", 1.37, -0.32, -1.78], ["F", -0.42, 1.36, -1.79], ["F", -0.98, -1.03, -1.8], ["F", -0.98, 1.05, 2.18], ["F", -0.41, -1.37, 2.18], ["F", 1.4, 0.33, 2.19], ["F", -1.43, -2.45, 0.19], ["F", 2.84, -0.01, 0.2], ["F", -1.42, 2.47, 0.19], ["Al", -0.01, 0.01, -3.01], ["Al", 2.55, -1.45, -0.88], ["Al", -0.02, 2.94, -0.88], ["Al", -2.53, -1.48, -0.89]], "+1": [["F", 1.09, 1.89, 0.02], ["F", -2.18, 0.0, 0.03], ["F", 1.09, -1.89, 0.02], ["F", 1.43, -0.36, -2.04], ["F", -1.03, -1.05, -2.04], ["F", -0.4, 1.42, -2.04], ["F", -0.4, -1.42, 2.09], ["F", 1.43, 0.37, 2.09], ["F", -1.03, 1.06, 2.09], ["F", 2.84, 0.0, 0.03], ["F", -1.42, -2.46, 0.03], ["F", -1.42, 2.46, 0.03], ["Al", 2.52, -1.45, -1.04], ["Al", -2.52, -1.46, -1.04], ["Al", -0.01, 2.91, -1.04], ["Al", 2.52, 1.45, 1.1]], "0": [["F", -2.34, 0.01, -0.01], ["F", 1.18, -2.03, 0.0], ["F", 1.17, 2.03, -0.01], ["F", 1.48, -0.39, -2.15], ["F", -0.41, 1.48, -2.16], ["F", -0.41, -1.48, 2.16], ["F", -1.08, 1.1, 2.16], ["F", 1.49, 0.39, 2.16], ["F", -1.08, -1.09, -2.16], ["F", -1.43, -2.48, -0.01], ["F", 2.87, 0.0, 0.0], ["F", -1.43, 2.49, 0.0], ["Al", 0.0, -2.88, 1.06], ["Al", 2.49, -1.44, -1.07], ["Al", -2.49, -1.44, -1.07], ["Al", -2.49, 1.44, 1.06]]}}}, "notes": {"on all the methods": ["Charges from +2 to 0 were calculated, in a supercell of 64 atoms whose images lie 9.8 Å apart. There, at one mean-value k-point, away from Γ, VASP relaxed 39 defect structures with PBEsol, and then, with r²SCAN, the best at each charge that the defect held. A relaxation stops, often at its first step in the second functional, once it is predicted to gain under 4 meV more in the first or 8 meV in the second (16 after its first step), and that gain is counted. One that runs out of steps may have up to 50 meV left. The size correction (after Kumagai and Oba) uses a static permittivity of 4.7 to 5.0 by axis. Of the structures in PBEsol, 28 began from random places, at charges of +2, +1 and 0. Where PBEsol left other forms near the best there, the lowest few were relaxed in r²SCAN too. Last, two in PBEsol began from the best structure of a nearby charge. That stage found no clearly lower state that is counted. Since the first supercell's size can decide between close structures, three more of them, at charges of +2 and +1, were relaxed in r²SCAN in a larger one too. No clearly lower state came of that.", "No run was made at a negative charge, since the search stops where PBEsol shows no level of the defect's own for more electrons, so such a state isn't ruled out.", "Only its likeliest places and some random ones were calculated, so a lower one may have been missed.", "A guest that takes a host atom's site, and leaves that atom between the others, can count as this defect too, but the search often misses such forms. The values aren't compared with those of the two as separate defects, which may cost less.", "Only the nearest neighbours are listed, so longer bonds may be left out.", "Every value leaves out spin–orbit coupling, which in r²SCAN hardly changes the host's gap.", "The host was relaxed with its symmetry kept. On a coarser k-mesh that both codes took, VASP's gap with the supercell's PAW files differs from our DFT code's in HSE06 by −0.041 eV (−0.4%), and in DD-RSH-CAM by −0.172 eV (−1.1%). The conduction-band bottom is set by our DFT code's gap, so depths below it from VASP's cells would change by as much against VASP's own.", "DD-RSH-CAM's share of exact exchange comes from the electronic permittivity in r²SCAN, and wasn't made self-consistent. Fitted to the screening in the random-phase approximation on r²SCAN's bands, its inverse range is 1.55 Å⁻¹.", "The search can still miss a lower structure. In 91 settled defects of a random sample, twelve further random starting structures at each charge that they held lowered the least energy at some Fermi level by over 0.1 eV in 11, in r²SCAN's first supercell. The median of those falls was 0.4 eV (17% of the gap), and the largest 1.9 eV. Counting unstable charges too, 27 of 424 states fell by over 0.1 eV. This record's values include no such further random structures.", "To scale any error here, 0.1 eV is 0.95% of this crystal's gap in HSE06. The tests and other runs of ours that the methods' notes cite mostly used earlier builds of the programs."], "on r²SCAN": ["Aligned by the mean electrostatic potential, HSE06's valence-band top lies 1.18 eV below r²SCAN's, and its conduction-band bottom 0.26 eV above r²SCAN's, whose gap is 9.08 eV with the supercell's settings. Unless it is said below, a deep level stays put while those edges move, so its depth changes by that edge's shift.", "With r²SCAN, VASP also relaxed the states that are stable or nearly so in a larger supercell, of 152 atoms whose images lie 12.5 Å apart, and corrected them likewise. That changed their energies by −0.02 eV at +2, −0.03 eV at +1 and −0.14 eV at 0. The results include those changes, while the structures and the relaxation that follows a capture are the first cell's. Any other charge takes the change of the nearest one that was repeated. Counting from the valence-band top, the first cell alone gave (+2/+1) at 6.40 eV; (+1/0) at 7.40 eV. A still larger cell might move (+1/0) by up to as much again, either way.", "At a charge of +2, it has 6 F at 1.98 to 2.30 Å. At a charge of +1, with one unpaired electron and 67% of the atoms' spin on one Zn, it has 9 F at 2.18 to 2.56 Å. At a charge of 0, it has 9 F at 2.34 to 2.65 Å.", "At a charge of +1 the defect can capture a hole from the valence-band top, which frees 6.38 eV. The atoms then move, by 2.4 amu^½ Å in mass-weighted distance, and give 2.00 eV to phonons, so the emission peaks at 4.38 eV. Of that relaxation, 0.71 eV is the correction for the cell's size, mostly for the ions' polarisation beyond it. The motion and its forces are only those within the cell. By the forces that set off that motion, the phonons' mean energy is 59 meV, and so the Huang–Rhys factor is 34. That makes the band 0.81 eV wide at half its height in the cold, and 0.89 eV at 300 K. The two states' parabolas cross 2.4 eV up, which is the classical barrier to capture without light. Any error in HSE06's gap passes into these energies. Stiff modes rule the phonons' mean energy, so the Huang–Rhys factor is a lower bound. The hole is taken from its band's edge, though by this method it first traps itself in this crystal, by 1.62 eV, which would lower the zero-phonon line by as much. In our tests of an earlier version of this method in GaN, emission peaks were 0.15 to 0.9 eV too low, or 4 to 26% of its gap.", "With the Fermi level less than 4.34 eV above the valence-band top its energy is below zero, so it would form until it had pushed the Fermi level back.", "The size correction reaches 2.1 eV in the first supercell, so the energy at a charge of +2 is less sure. HSE06 often makes so wide a gap too narrow, by a few tenths of an eV or, in the widest, by over 2 eV, so levels may lie further from one edge or both than is given, and one just inside the true gap may be missed. The edges' error also passes into the formation energies of charged states, and of those with a shallow or localised carrier.", "The chemical potentials rest on energies at 0 K in r²SCAN, by our DFT code, of the elements, the host and any competing phases, each relaxed within its symmetry and searched for lower magnetic states in small cells. Those phases were picked from lists of known and predicted crystals by earlier calculations and learned potentials' estimates, so one may have been missed. Unmeasured cells that seem to be only the host with a little of the guest weren't counted."], "on HSE06": ["Our DFT code then relaxed the perfect cell and three of the defect's structures in HSE06, on the same lattice. The perfect cell's atoms moved by up to 0.01 Å, which gained 0.02 eV, and the defect's structures were given the same moves beforehand. The valence-band top and the gap of 10.54 eV are HSE06's by our DFT code for the crystal's own cell, whose atoms were relaxed likewise, but on a k-mesh and with its symmetry kept. That widened the gap by 0.03 eV.", "At each structure's end our DFT code searched for a lower electronic state, with the net spin free. The atoms were held in that search, so it can miss a state that is lower only once they have moved. For the states that count it found none more than 0.03 eV lower.", "With r²SCAN, VASP also relaxed the states that are stable or nearly so in a larger supercell, of 152 atoms whose images lie 12.5 Å apart, and corrected them likewise. That changed their energies by −0.02 eV at +2, −0.03 eV at +1 and −0.14 eV at 0. HSE06 wasn't run in that cell, and its energies at those charges are given the same changes. A still larger cell might move a level by up to as much again, either way. Any other charge takes the change of the nearest one that was repeated.", "As the Fermi level rises through the gap, the defect's charge goes from +2 to +1, then 0. (+2/+1) lies 6.46 eV above the valence-band top and 4.09 eV below the conduction-band bottom. (+1/0) lies 7.33 eV above the valence-band top and 3.21 eV below the conduction-band bottom. No negative state was found to be stable in the gap.", "Counting from the valence-band top, the study from r²SCAN's energies, in HSE06's gap of 10.52 eV on r²SCAN's structure, has (+2/+1) at 6.38 eV; (+1/0) at 7.29 eV.", "At a charge of +2, it has 6 F at 1.98 to 2.29 Å. At a charge of +1, with one unpaired electron and 55% of the atoms' spin on one Zn, it has 9 F at 2.19 to 2.56 Å. At a charge of 0, it has 12 F at 2.35 to 2.85 Å.", "The defect's own relaxation in HSE06 gained 0.01 eV at +2, 0.01 eV at +1 and 0.01 eV at 0.", "At a charge of +1 the defect can capture a hole from the valence-band top, which frees 6.46 eV. The atoms then move, by 2.5 amu^½ Å in mass-weighted distance, and give 2.03 eV to phonons, so the emission peaks at 4.42 eV. Of that relaxation, 0.72 eV is the correction for the cell's size, mostly for the ions' polarisation beyond it. The motion and its forces are only those within the cell. By the forces that set off that motion, the phonons' mean energy is 57 meV, and so the Huang–Rhys factor is 35. That makes the band 0.80 eV wide at half its height in the cold, and 0.90 eV at 300 K. The two states' parabolas cross 2.4 eV up, which is the classical barrier to capture without light. Any error in HSE06's gap passes into these energies. Stiff modes rule the phonons' mean energy, so the Huang–Rhys factor is a lower bound. This hybrid's light, as it's calculated here, wasn't checked against measurement.", "HSE06 often makes so wide a gap too narrow, by a few tenths of an eV or, in the widest, by over 2 eV, so levels may lie further from one edge or both than is given, and one just inside the true gap may be missed."], "on DD-RSH-CAM": ["Our DFT code then relaxed the perfect cell and three of the defect's structures in DD-RSH-CAM, on the same lattice. The perfect cell's atoms moved by up to 0.14 Å, which gained 0.98 eV, and the defect's structures were given the same moves beforehand. The valence-band top and the gap of 15.53 eV are DD-RSH-CAM's by our DFT code for the crystal's own cell, whose atoms were relaxed likewise, but on a k-mesh and with its symmetry kept. That widened the gap by 0.12 eV. DD-RSH-CAM's share of exact exchange falls from 100% at short range to 51% at long range, which is the inverse of the crystal's electronic permittivity, and is half way between at 0.3 Å.", "At each structure's end our DFT code searched for a lower electronic state, with the net spin free. The atoms were held in that search, so it can miss a state that is lower only once they have moved. For the states that count it found none more than 0.03 eV lower.", "With r²SCAN, VASP also relaxed the states that are stable or nearly so in a larger supercell, of 152 atoms whose images lie 12.5 Å apart, and corrected them likewise. That changed their energies by −0.02 eV at +2, −0.03 eV at +1 and −0.14 eV at 0. DD-RSH-CAM wasn't run in that cell, and its energies at those charges are given the same changes. A still larger cell might move a level by up to as much again, either way. Any other charge takes the change of the nearest one that was repeated.", "As the Fermi level rises through the gap, the defect's charge goes from +2 to +1, then 0. (+2/+1) lies 9.86 eV above the valence-band top and 5.67 eV below the conduction-band bottom. (+1/0) lies 10.90 eV above the valence-band top and 4.62 eV below the conduction-band bottom. No negative state was found to be stable in the gap.", "Counting from the valence-band top, the study from r²SCAN's energies, in HSE06's gap of 10.5 eV, has (+2/+1) at 6.38 eV; (+1/0) at 7.29 eV. That puts (+2/+1) 4.13 eV and (+1/0) 3.22 eV below HSE06's conduction-band bottom.", "At a charge of +2, it has 6 F at 2.02 to 2.26 Å. At a charge of +1, with one unpaired electron and 59% of the atoms' spin on one Zn, it has 12 F at 2.27 to 2.69 Å. At a charge of 0, it has 12 F at 2.43 to 2.73 Å.", "The defect's own relaxation in DD-RSH-CAM gained 0.17 eV at +2, 0.07 eV at +1 and 0.07 eV at 0.", "At a charge of +1 the defect can capture a hole from the valence-band top, which frees 9.86 eV. The atoms then move, by 2.9 amu^½ Å in mass-weighted distance, and give 2.28 eV to phonons, so the emission peaks at 7.58 eV. Of that relaxation, 0.75 eV is the correction for the cell's size, mostly for the ions' polarisation beyond it. The motion and its forces are only those within the cell. By the forces that set off that motion, the phonons' mean energy is 58 meV, and so the Huang–Rhys factor is 39. That makes the band 0.86 eV wide at half its height in the cold, and 0.95 eV at 300 K. The two states' parabolas cross 6.3 eV up, which is the classical barrier to capture without light. Any error in DD-RSH-CAM's gap passes into these energies. Stiff modes rule the phonons' mean energy, so the Huang–Rhys factor is a lower bound. This hybrid's light, as it's calculated here, wasn't checked against measurement.", "In our tests on seven alkali halides, DD-RSH-CAM's gap was within 0.45 eV of the measured one in five, and 0.8 and 1.3 eV too wide in the two fluorides. So this gap may be too wide, and levels may lie nearer one edge or both than is given."]}, "run_times": ["HSE06 single point, with a search for lower states, in our DFT code, 2 runs (64 to 65 atoms): 51 to 109 s each on 8 vCPUs (AMD EPYC).", "HSE06 relaxation, with a search for lower states, in our DFT code, 4 runs (64 to 65 atoms): 71 to 283 s each on 8 vCPUs (AMD EPYC, Intel Xeon).", "HSE06 band edges of the host in our DFT code (8 atoms): 6 s on 16 vCPUs (AMD EPYC).", "HSE06 relaxation of the host's own cell in our DFT code (8 atoms): 19 s on 8 vCPUs (AMD EPYC).", "HSE06 band edges of the host in our DFT code (8 atoms): 10 s on 8 vCPUs (AMD EPYC).", "DD-RSH-CAM single point, with a search for lower states, in our DFT code, 2 runs (64 to 65 atoms): 137 to 190 s each on 8 vCPUs (AMD EPYC, Intel Xeon).", "DD-RSH-CAM relaxation, with a search for lower states, in our DFT code, 4 runs (64 to 65 atoms): 182 to 360 s each on 8 vCPUs (AMD EPYC).", "DD-RSH-CAM band edges of the host in our DFT code (8 atoms): 11 s on 16 vCPUs (AMD EPYC).", "DD-RSH-CAM relaxation of the host's own cell in our DFT code (8 atoms): 32 s on 8 vCPUs (AMD EPYC).", "DD-RSH-CAM band edges of the host in our DFT code (8 atoms): 18 s on 8 vCPUs (AMD EPYC).", "HSE06 single point of a reference in our DFT code (2 atoms): 28 s on 8 vCPUs (AMD EPYC).", "r²SCAN single point, with a search for lower states, in our DFT code, 4 runs (64 to 65 atoms): 21 to 34 s each on 8 vCPUs (AMD EPYC).", "r²SCAN single point of a reference in our DFT code (2 atoms): 10 s on 8 vCPUs (AMD EPYC).", "G₀W₀ of the host in our DFT code (8 atoms): 5 s on 16 vCPUs (AMD EPYC).", "G₀W₀ of a doped supercell in our DFT code, 2 runs (65 atoms): 35 to 68 s each on 16 vCPUs (AMD EPYC)."]}